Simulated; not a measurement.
{"formula": "Li6I5Br", "space_group": "C2/m", "property": "band gap", "method": {"name": "HSE06, without phonons or spin–orbit coupling, but for the values that name the coupling", "program": "dft"}, "notes": ["The change that spin–orbit coupling makes to the gap is from HSE06 made self-consistent with it.", "Coordinates of k are in the reciprocal axes of the conventional cell."], "structure": {"cell": {"a": 7.213, "b": 12.496, "c": 7.205, "beta": 109.45}, "sites": [["Li", "4i", 0.2641, 0, 0.7433], ["Li", "8j", 0.2389, 0.3418, 0.7426], ["I", "2a", 0, 0, 0], ["I", "4g", 0, 0.334, 0], ["I", "4h", 0, 0.1671, 0.5], ["Br", "2d", 0, 0.5, 0.5]], "relaxed_in": "r²SCAN+rVV10", "starting_structure": "a calculated one from the Alexandria database"}, "values": {"band_gap_eV": 5.14, "gap_type": "indirect, but nearly direct", "valence_top_at": "zone-boundary point k = (0, 1, 0)", "conduction_bottom_at": "Γ", "least_direct_gap_eV": 5.17, "least_direct_gap_at": "Γ", "band_gap_with_spin_orbit_eV": 4.8, "gap_type_with_spin_orbit": "direct, or nearly so", "least_direct_gap_with_spin_orbit_eV": 4.8}, "ground_state": {"method": "r²SCAN+rVV10", "program": "dft", "energy_above_hull_meV_per_atom": 9, "band_gap_eV": 4.86, "band_gap_with_spin_orbit_eV": 4.55, "magnetic_order": "none"}, "notes_on_the_results": {"on_the_method": {"known_error": "In our tests on ten ionic halides to which it gave 4 to 6 eV, HSE06 was 1.1 to 2.6 eV narrower than the measured band gap."}}, "run_times": {"this_property": ["HSE06 single point with band energies, 2 runs (12 atoms): 9 s (18 k-points, bands at 1 k-point) and 36 s (3×3×3 k-mesh, bands at 6 k-points) on 16 vCPUs (Intel Xeon).", "HSE06+SOC single point with band energies (12 atoms, 18 k-points, bands at 1 k-point): 84 s on 16 vCPUs (Intel Xeon).", "Together these used 34 vCPU-minutes."]}}